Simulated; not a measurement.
{"material": "amorphous SiO₂/largely crystalline HfO₂ with an oxide layer of 50% La and 50% Sm", "family": "dipole layers between amorphous silica and largely crystalline hafnia", "design": {"dopant": "La", "codopant": "Sm", "share": 50}, "added_cations_1e14_per_cm2": {"La": 3.63, "Sm": 3.63}, "method": "Learned potentials made this structure. NEP89 quenched the two films, and PET-MAD relaxed them, and then, with every mass set to 25 u, melted the middle of the stack at 5000 K, held it at 3200 K for 4.5 ps, cooled it to 1400 K in 9 ps and then to 100 K, and relaxed it. r²SCAN in our DFT code at 500 eV (PAW, Γ point, dipole correction) then relaxed it for up to 12 steps, towards 0.12 eV/Å. Atoms tagged 0 stayed where the potentials put them, and those tagged 2 moved as one body. The undoped stacks' and crystalline oxides' values were calculated beforehand in our DFT code, with the same PAW files. A threshold shift is the vacuum step of a blank, which is the same stack with a layer of HfO₂, less this stack's. The learned potential is poor for open 4f shells, so it melted Y in place of Sm, and only the DFT relaxation tells the two apart. There Sm is trivalent, with its 4f electrons held in the core, so their levels are left out of the gap.", "check_against_measurements": "This method missed its check: for six elements, differences between mean shifts were 0.32 V off, where 0.25 was allowed and predicting no change gives 0.44. That supports a large change's direction, and not its size. The other quantities are unchecked. No measured shift was compared for Sm.", "limits": "There is no silicon channel, gate metal or fixed charge, and the layer was put at the interface by hand. The potentials have no explicit long-range electrostatics. PET-MAD's energies favour large dipoles more than r²SCAN's do, so it probably exaggerates differences between layers. The slab's free faces can set its gap. The melt's height is fixed by an assumed volume for each oxide, which the added thickness mostly repeats.", "note": "This is one small glass. Its step scatters from glass to glass by 0.6 to 1.2 V, depending on the layer, so only the mean of many is a prediction. A state's shares are as our DFT code divides it among the atoms, and another division would give other shares.", "caution": "Some of these results are doubtful; see the notes after them.", "zero_of_the_shifts": "The blank only adds HfO₂ to HfO₂, which should shift nothing, yet its vacuum step lies 0.26 ± 0.05 V from that of the stack with no layer, for an unknown cause. So the zero of these shifts is unsure by about that much, and those from the blank were mostly more negative than the measured ones.", "threshold_shift_of_all_cells_V": {"mean": -0.546, "standard_error": 0.072, "cells": 128, "mean_from_the_stack_with_no_layer": -0.282}, "r2SCAN": {"vacuum_step_hafnia_less_silica_eV": -1.547, "slab_gap_eV": 4.021, "highest_filled_state_shares": {"O": 0.93, "Si": 0.0, "Hf": 0.02, "Sm": 0.03, "La": 0.02}, "lowest_empty_state_shares": {"O": 0.4, "Si": 0.0, "Hf": 0.6, "Sm": 0.0, "La": 0.0}, "threshold_shift_V": 0.181, "largest_force_left_eV_per_angstrom": 0.291, "dopants": {"La": {"effective_coordination_number": 5.9, "oxygen_bond_angstrom": 2.47, "share_of_its_oxygens_on_Si": 0.64, "share_of_its_oxygens_on_Hf": 0.44}, "Sm": {"effective_coordination_number": 5.62, "oxygen_bond_angstrom": 2.31, "share_of_its_oxygens_on_Si": 0.2, "share_of_its_oxygens_on_Hf": 0.75}}, "Si_O_Si_bridges": 42, "oxygens_on_one_Si": 12, "O_O_bonds": 0}, "structure_from_the_learned_potentials": {"cell_angstrom": [10.5, 10.5, 30.0], "elements": "O O O O O Si Si O Si Si Si Si O O O O O O Si O O O Si O Si Si O Si Si O O O O O O Si O O O O Si O O O O Si Si Si O O O Si Si Si O O O O O O O Si O O O Si O O Si Si O O Hf O O O Hf Hf O O O O Hf O O Hf O O Hf O Hf O O O Hf O O O O O Hf Hf O O O O O O O Hf O O O O O O O Hf Hf Hf Hf O O O O O Hf O O Hf Hf O O Hf Hf O O Hf Hf O Hf Hf O O Sm Sm La La O Sm La O O O O O O Sm O O O La O O", "tags": "00011101110100101100001110110011101000110001010010101100001001111000111112211211212111211122221112222112222221121112112221112222221211211211122111111111111111111111", "positions_angstrom": [[0.65, 7.372, 8.94], [7.923, 1.244, 9.169], [8.606, 9.774, 6.156], [2.68, 2.99, 13.369], [2.792, 9.559, 11.234], [8.024, 6.491, 10.239], [7.054, 9.508, 6.598], [9.501, 4.98, 14.905], [8.279, 2.793, 9.506], [8.925, 3.976, 13.767], [3.577, 5.791, 7.531], [3.43, 9.203, 12.702], [9.646, 9.429, 8.463], [1.666, 3.479, 5.604], [8.865, 7.855, 10.46], [0.365, 2.667, 7.702], [1.043, 4.902, 10.624], [3.297, 5.708, 11.656], [6.63, 6.561, 7.334], [2.725, 1.775, 7.225], [2.504, 6.864, 6.932], [7.392, 6.573, 8.778], [2.785, 2.304, 11.914], [1.527, 1.294, 11.633], [6.662, 4.457, 11.698], [6.426, 0.661, 8.906], [6.502, 1.301, 12.936], [10.144, 4.26, 10.956], [10.016, 9.482, 6.895], [9.395, 3.806, 5.831], [9.745, 2.874, 10.206], [9.11, 5.332, 10.376], [3.564, 7.666, 13.231], [0.58, 0.2, 6.712], [5.222, 3.964, 12.081], [1.262, 1.297, 7.715], [8.175, 3.65, 8.144], [7.003, 2.709, 5.905], [7.224, 3.439, 10.562], [6.861, 6.045, 11.292], [0.353, 3.848, 6.555], [1.536, 0.612, 9.144], [5.041, 6.431, 7.622], [5.752, 0.431, 10.35], [3.737, 4.37, 6.785], [3.329, 6.01, 13.27], [5.783, 1.675, 6.214], [3.136, 2.977, 6.22], [6.844, 1.286, 16.65], [4.432, 2.27, 5.487], [4.119, 1.418, 12.106], [7.929, 3.869, 6.557], [2.636, 4.857, 10.457], [1.555, 10.491, 10.662], [6.676, 9.743, 8.171], [6.801, 7.912, 6.429], [5.627, 1.62, 7.848], [6.175, 0.134, 5.772], [1.896, 5.72, 13.967], [0.434, 5.36, 7.172], [0.163, 8.031, 6.479], [10.139, 8.474, 9.665], [0.328, 9.441, 10.76], [7.45, 4.29, 13.166], [9.98, 7.243, 16.975], [0.928, 6.899, 7.385], [2.892, 5.455, 8.962], [7.207, 5.324, 6.447], [5.497, 0.567, 11.949], [5.657, 0.29, 17.195], [2.974, 3.272, 10.622], [6.682, 6.807, 16.359], [10.122, 2.679, 19.028], [1.45, 0.208, 22.5], [10.194, 8.313, 24.51], [6.738, 6.642, 20.859], [6.751, 7.955, 19.146], [3.197, 1.624, 22.984], [1.9, 9.145, 16.966], [10.166, 1.165, 20.759], [6.698, 0.255, 24.455], [0.497, 0.874, 15.531], [10.195, 6.873, 22.987], [4.561, 10.482, 16.048], [5.228, 1.226, 18.507], [8.318, 5.207, 20.341], [4.946, 7.988, 22.697], [5.044, 6.674, 18.854], [1.662, 0.288, 20.34], [8.276, 6.574, 18.845], [4.946, 9.461, 24.085], [8.457, 5.459, 22.501], [3.196, 0.255, 24.457], [8.443, 7.985, 22.699], [2.711, 3.239, 17.958], [3.471, 9.707, 19.858], [2.865, 4.199, 19.896], [6.692, 8.314, 24.513], [4.946, 2.739, 22.693], [6.698, 5.504, 24.456], [4.947, 4.21, 24.084], [1.43, 5.489, 20.419], [9.032, 2.523, 14.432], [10.199, 5.504, 24.46], [3.197, 5.506, 24.458], [3.197, 8.315, 24.511], [8.458, 0.208, 22.501], [1.449, 5.458, 22.501], [10.199, 0.253, 24.458], [10.134, 7.754, 18.897], [2.722, 4.724, 16.623], [8.447, 2.736, 22.698], [3.18, 6.592, 20.844], [0.907, 9.137, 19.578], [1.407, 6.561, 18.712], [1.446, 7.986, 22.7], [6.656, 4.007, 16.506], [2.337, 0.123, 15.794], [3.195, 6.875, 22.986], [6.694, 6.875, 22.987], [1.447, 9.46, 24.086], [2.88, 2.041, 16.35], [10.252, 4.12, 20.408], [1.49, 1.678, 18.922], [4.951, 0.212, 22.5], [10.198, 3.064, 24.508], [8.447, 9.459, 24.086], [6.695, 3.065, 24.51], [1.449, 2.736, 22.696], [1.449, 4.21, 24.085], [8.264, 0.234, 20.357], [3.199, 3.064, 24.51], [6.439, 9.457, 20.437], [4.783, 5.199, 20.206], [6.696, 1.626, 22.985], [10.122, 6.684, 20.759], [7.675, 9.475, 14.896], [8.45, 4.21, 24.085], [4.957, 0.414, 20.419], [6.718, 1.464, 20.885], [6.703, 2.969, 18.187], [10.198, 1.623, 22.984], [4.948, 5.46, 22.499], [8.515, 4.034, 18.471], [4.87, 5.535, 16.629], [8.715, 0.653, 15.444], [5.792, 8.452, 15.034], [5.234, 2.958, 14.03], [6.581, 4.142, 20.116], [3.086, 8.035, 18.586], [1.092, 3.301, 15.045], [8.607, 9.099, 19.207], [4.773, 3.92, 18.352], [8.428, 1.521, 18.788], [10.026, 4.036, 12.556], [3.749, 7.381, 16.528], [6.062, 9.299, 17.727], [8.404, 5.621, 16.71], [3.29, 1.483, 20.936], [0.628, 3.563, 17.538], [2.687, 9.945, 13.934], [1.557, 6.877, 15.929], [5.04, 9.603, 12.589], [4.515, 5.443, 14.266]]}, "structure_after_r2SCAN": {"cell_angstrom": [10.5, 10.5, 30.0], "elements": "O O O O O Si Si O Si Si Si Si O O O O O O Si O O O Si O Si Si O Si Si O O O O O O Si O O O O Si O O O O Si Si Si O O O Si Si Si O O O O O O O Si O O O Si O O Si Si O O Hf O O O Hf Hf O O O O Hf O O Hf O O Hf O Hf O O O Hf O O O O O Hf Hf O O O O O O O Hf O O O O O O O Hf Hf Hf Hf O O O O O Hf O O Hf Hf O O Hf Hf O O Hf Hf O Hf Hf O O Sm Sm La La O Sm La O O O O O O Sm O O O La O O", "tags": "00011101110100101100001110110011101000110001010010101100001001111000111112211211212111211122221112222112222221121112112221112222221211211211122111111111111111111111", "positions_angstrom": [[0.65, 7.372, 8.94], [7.923, 1.244, 9.169], [8.606, 9.774, 6.156], [2.639, 3.02, 13.344], [2.808, 9.628, 11.105], [8.0, 6.503, 10.242], [7.054, 9.508, 6.598], [9.344, 5.752, 14.384], [8.267, 2.795, 9.501], [8.846, 4.364, 13.731], [3.577, 5.791, 7.531], [3.409, 9.335, 12.583], [9.646, 9.429, 8.463], [1.666, 3.479, 5.604], [8.848, 7.864, 10.465], [0.365, 2.667, 7.702], [1.028, 4.916, 10.686], [3.338, 5.772, 11.525], [6.63, 6.561, 7.334], [2.725, 1.775, 7.225], [2.504, 6.864, 6.932], [7.392, 6.573, 8.778], [2.73, 2.332, 11.894], [1.469, 1.318, 11.626], [6.575, 4.464, 11.611], [6.426, 0.661, 8.906], [6.436, 1.34, 12.974], [10.119, 4.264, 10.98], [10.016, 9.482, 6.895], [9.395, 3.806, 5.831], [9.728, 2.895, 10.204], [9.083, 5.35, 10.434], [3.457, 7.805, 13.07], [0.58, 0.2, 6.712], [5.153, 3.941, 12.003], [1.262, 1.297, 7.715], [8.175, 3.65, 8.144], [7.003, 2.709, 5.905], [7.174, 3.439, 10.507], [6.776, 6.054, 11.215], [0.353, 3.848, 6.555], [1.536, 0.612, 9.144], [5.041, 6.431, 7.622], [5.741, 0.484, 10.338], [3.737, 4.37, 6.785], [3.323, 6.165, 13.093], [5.783, 1.675, 6.214], [3.136, 2.977, 6.22], [6.704, 2.09, 16.437], [4.432, 2.27, 5.487], [4.048, 1.43, 12.051], [7.929, 3.869, 6.557], [2.61, 4.857, 10.428], [1.511, 10.525, 10.648], [6.676, 9.743, 8.171], [6.801, 7.912, 6.429], [5.627, 1.62, 7.848], [6.175, 0.134, 5.772], [1.862, 5.974, 13.759], [0.434, 5.36, 7.172], [0.163, 8.031, 6.479], [10.132, 8.473, 9.667], [0.318, 9.439, 10.77], [7.373, 4.341, 13.065], [10.141, 8.007, 16.54], [0.928, 6.899, 7.385], [2.892, 5.455, 8.962], [7.207, 5.324, 6.447], [5.466, 0.679, 11.913], [5.488, 1.101, 16.879], [2.92, 3.274, 10.585], [6.8, 7.698, 16.545], [10.13, 3.459, 18.767], [1.473, 1.036, 22.109], [10.218, 9.142, 24.119], [6.821, 7.485, 20.433], [6.814, 8.6, 18.562], [3.22, 2.453, 22.592], [2.006, 10.001, 16.662], [10.147, 1.996, 20.422], [6.722, 1.083, 24.064], [0.573, 1.553, 15.217], [10.218, 7.702, 22.596], [4.61, 11.374, 15.523], [4.978, 1.992, 18.166], [8.319, 5.987, 20.033], [4.969, 8.816, 22.305], [5.035, 7.375, 18.527], [1.675, 1.086, 20.0], [8.462, 7.3, 18.518], [4.97, 10.289, 23.694], [8.481, 6.288, 22.11], [3.22, 1.084, 24.065], [8.467, 8.814, 22.308], [2.727, 3.985, 17.699], [3.414, 10.446, 19.673], [2.854, 4.99, 19.606], [6.716, 9.142, 24.122], [4.969, 3.567, 22.302], [6.721, 6.332, 24.064], [4.97, 5.039, 23.693], [1.421, 6.317, 20.05], [8.994, 3.259, 14.872], [10.223, 6.333, 24.069], [3.22, 6.334, 24.067], [3.221, 9.144, 24.12], [8.481, 1.036, 22.11], [1.472, 6.286, 22.11], [10.222, 1.082, 24.067], [10.193, 8.546, 18.474], [2.69, 5.515, 16.454], [8.47, 3.565, 22.307], [3.194, 7.399, 20.486], [0.805, 10.023, 19.198], [1.434, 7.378, 18.364], [1.469, 8.814, 22.309], [6.704, 4.756, 16.293], [2.381, 0.867, 15.377], [3.218, 7.704, 22.594], [6.717, 7.703, 22.596], [1.47, 10.289, 23.695], [2.915, 2.765, 16.121], [10.274, 4.958, 20.097], [1.481, 2.479, 18.606], [4.975, 1.04, 22.109], [10.222, 3.892, 24.117], [8.47, 10.288, 23.694], [6.718, 3.893, 24.118], [1.473, 3.565, 22.305], [1.472, 5.038, 23.694], [8.269, 0.925, 19.923], [3.222, 3.892, 24.119], [6.49, 10.219, 19.925], [4.748, 5.955, 19.899], [6.719, 2.455, 22.594], [10.188, 7.553, 20.423], [7.881, 10.154, 15.104], [8.473, 5.038, 23.694], [4.967, 1.114, 20.048], [6.773, 2.235, 20.399], [6.651, 3.709, 17.945], [10.221, 2.451, 22.593], [4.971, 6.289, 22.108], [8.468, 4.697, 18.278], [4.88, 6.203, 16.308], [8.944, 1.278, 15.916], [6.012, 9.28, 14.896], [5.248, 3.122, 14.078], [6.554, 4.948, 19.855], [3.186, 8.804, 18.242], [1.069, 3.981, 14.86], [8.58, 9.877, 18.578], [4.771, 4.627, 18.086], [8.591, 2.13, 18.292], [9.969, 3.999, 12.576], [3.84, 8.156, 16.046], [5.737, 10.077, 17.399], [8.56, 6.249, 16.428], [3.333, 2.292, 20.557], [0.569, 4.344, 17.257], [2.608, 10.064, 13.794], [1.689, 7.788, 15.357], [5.027, 9.681, 12.511], [4.49, 5.606, 14.076]]}, "notes_on_the_results": {"known_limit": "Where our DFT code holds a lanthanide's 4f shell in the core, it uses pslibrary's PAW files with an added f projector. That projector was set by agreement with VASP, so a repeat in VASP isn't wholly independent. "}, "run_times": ["melt and quench of 2 cells with the learned potential PET-MAD, 64 runs (164 atoms): 2,513 to 6,662 s each on 4 vCPUs (AMD EPYC, Intel Xeon).", "r²SCAN relaxation in our DFT code, 128 runs (164 atoms): 166 to 1,082 s each on 16 vCPUs (AMD EPYC, Intel Xeon).", "HSE06 single point in our DFT code, 4 runs (164 atoms): 564 to 1,004 s each on 16 vCPUs (AMD EPYC, Intel Xeon)."]}